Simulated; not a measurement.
{"formula": "Cu5O2(PO4)2", "space_group": "P-1", "property": "effective masses", "method": {"name": "r²SCAN without spin–orbit coupling or phonons, as the bare bands' conductivity masses, averaged over each edge's carriers at 300 K", "program": "The DFT code and BoltzTraP2 26.3.1"}, "notes": ["A carrier's mass is the harmonic mean over directions.", "The distance to the next band is the least at one k-point, among the states within 0.1 eV of the edge.", "The moments are held in their order, which a real crystal may have lost at 300 K. Another order, even of nearly the same energy, can halve or double a heavy mass.", "Values are capped at 50 mₑ. A heavier mass is only rough, and the interpolation's noise can make it far too light.", "The remaining notes are on the crystal's structure and ground state.", "r²SCAN can choose the wrong magnetic order, or give one to a crystal that really has none."], "caution": "Some of these results are doubtful; see the notes after them.", "values": {"electron_mass_mₑ": 12, "electron_masses_by_direction_mₑ": {"at 7° from b": 6.7, "at 8° from the normal to the bc plane": 11, "normal to the ab plane": "over 50"}, "electron_density_of_states_mass_mₑ": 11, "effective_density_of_conduction_states_at_300_K_per_cm3": 9e+20, "distance_to_the_next_conduction_band_of_its_spin_eV": 0.17, "hole_mass_mₑ": 5.5, "hole_masses_by_direction_mₑ": {"at 30° from the normal to the ac plane": 2.4, "at 29° from a": 7.9, "normal to the ab plane": "over 50"}, "hole_density_of_states_mass_mₑ": 6.3, "effective_density_of_valence_states_at_300_K_per_cm3": 3.9e+20, "distance_to_the_next_valence_band_of_its_spin_eV": 0.02}, "structure": {"cell": {"a": 5.242, "b": 5.263, "c": 7.628, "alpha": 82.73, "beta": 89.67, "gamma": 68.25}, "sites": [["Cu", "1a", 0, 0, 0], ["Cu", "2i", 0.1182, 0.7497, 0.6381], ["Cu", "2i", 0.2845, 0.3824, 0.0545], ["P", "2i", 0.4505, 0.844, 0.2893], ["O", "2i", 0.0475, 0.6829, 0.8848], ["O", "2i", 0.1889, 0.8989, 0.3988], ["O", "2i", 0.3032, 0.3765, 0.6112], ["O", "2i", 0.3782, 0.7524, 0.1128], ["O", "2i", 0.4929, 0.8901, 0.7599]], "relaxed_in": "r²SCAN", "starting_structure": "a measured one from the Crystallography Open Database"}, "ground_state": {"method": "r²SCAN", "program": "dft", "energy_above_hull_meV_per_atom": 6, "magnetic_order": "antiferromagnetic"}, "notes_on_the_results": {"notes": ["Electrons: 6.68 mₑ at 7° from b, 10.7 at 8° from the normal to the bc plane and 590 normal to the ab plane, with a harmonic mean of 12.3. Their density-of-states mass, with all bands and valleys, is 10.8 mₑ. At the edge's own wavevector, the next band of its spin lies 0.44 eV higher. Among the states within 0.1 eV of the edge, that vertical distance falls to about 0.17 eV.", "Holes: 2.39 mₑ at 30° from the normal to the ac plane, 7.93 at 29° from a and over 340 normal to the ab plane, with a harmonic mean of 5.48. Their density-of-states mass, with all bands and valleys, is 6.25 mₑ. At the edge's own wavevector, the next band of its spin lies 0.07 eV lower. Among the states within 0.1 eV of the edge, that vertical distance falls to about 0.02 eV.", "The gap of these bands, 1.07 eV, is well under HSE06's, 3.41, but HSE06 can overstate the gaps of such compounds, so either may be the nearer.", "The magnetic cell is twice as large as the crystal's primitive cell. That folds the bands, so the next band can be the same one, brought from another wavevector.", "The remaining notes are on the crystal's structure and ground state.", "Without a U, the gap in r²SCAN of a compound with moments on an open d shell can be several times too narrow."], "on_the_method": {"known_error": "We have no test on magnets or on bands as narrow as its electrons' and holes', whose masses depend strongly on the functional, and whose real carriers often hop as small polarons."}}, "run_times": {"this_property": ["r²SCAN single point with band energies, 9 runs (34 atoms, 112 k-points, spin-polarised): from 34 s (bands at 2 k-points) to 2.8 min (bands at 160 k-points) on 16 vCPUs, summing to 16 min.", "BoltzTraP2, band interpolation and Boltzmann transport (34 atoms, 18 bands, 435 irreducible k-points): 9 s on 4 vCPUs (AMD EPYC).", "Together these used 4.3 vCPU-hours."]}}